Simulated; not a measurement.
{"formula": "Ta6CoAl2", "space_group": "P-62m", "property": "Bader charges", "method": {"name": "r²SCAN, with Bader's analysis of the density", "program": "our DFT code", "known_error": "In our tests on over 100 crystals, our DFT code's and VASP's mean charges of an element differed by 0.01 e in the median, and by about 0.3 e at most, in perchlorates, where our DFT code's match a calculation with all the electrons."}, "notes": ["Sites are numbered by element in the order of the structure's list, and are given only where an element's atoms differ by 0.05 e or more.", "A Bader charge is not an oxidation state: in a salt it's usually smaller, and in an alloy it also counts how the atoms share the space.", "Our own script averages the atoms' charges, and gives any maximum of the density on a bond between two like atoms of a non-metal or metalloid to those atoms.", "Electrons between the atoms, as in an electride, count as an atom's unless the density has a maximum there.", "The values leave out spin–orbit coupling.", "The remaining notes are on the crystal's structure and ground state.", "r²SCAN puts the magnetic metals Cr, Fe and Co too low in energy beside many of their compounds, so one that has been made can seem unstable, most of all where that element is among its competing phases."], "values": {"mean_charges_e": {"Ta": 0.35, "Co": -1.64, "Al": -0.24}, "charges_of_unlike_sites_e": {"Ta1": 0.21, "Ta2": 0.5}, "mean_basin_volumes_Å3": {"Ta": 17.6, "Co": 15.4, "Al": 14.2}}, "structure": {"cell": {"a": 7.222, "c": 3.311}, "sites": [["Ta", "3f", 0.4053, 0, 0], ["Ta", "3g", 0.7481, 0, 0.5], ["Co", "1a", 0, 0, 0], ["Al", "2d", "1/3", "2/3", 0.5]], "relaxed_in": "r²SCAN", "starting_structure": "a calculated one from the Alexandria database"}, "ground_state": {"method": "r²SCAN", "program": "our DFT code", "energy_above_hull_meV_per_atom": 62, "magnetic_order": "none"}, "run_times": {"this_property": ["Our DFT code, r²SCAN single point with Bader charges (9 atoms, 735 k-points): 45 s on 4 vCPUs (AMD EPYC)."]}}